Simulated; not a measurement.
{"title": "On MnCl₂(10-14), one Mn atom takes 1 CH₃ in exchange for the surface's halide", "sort": "ligand exchange", "process": "A model of a step in thermal atomic layer etching. Materials and reagents are varied systematically, so this pair needn't be a known or workable etch.", "surface": "MnCl₂(10-14). The reacting atom is one of the top Mn atoms, chosen for its low coordination. It starts with 5 Cl as neighbours, of which no Cl is terminal.", "notation": "Each energy is that of its equation's right side less the left, so it's negative where energy is released. What isn't in square brackets is a gas.", "series": [{"series": "On chlorides, heavier halides and chlorinated surfaces, a metal atom takes 1 CH₃ in exchange for the surface's halide", "what_changes": "the surface", "here": "MnCl₂(10-14)"}, {"series": "On the (10-14) face of a dichloride of the CdCl₂ type, a metal atom takes 1 CH₃ in exchange for the surface's halide", "what_changes": "the compound", "here": "MnCl₂"}, {"series": "On MnCl₂(10-14), one Mn atom takes 1 of an anionic ligand in exchange for the surface's halide", "what_changes": "the ligand", "here": "CH₃"}, {"series": "On MnCl₂(10-14), one Mn atom takes one CH₃ after another", "what_changes": "their number", "here": 1}], "method": {"slab": "The slab was cut from the crystal, at r²SCAN+rVV10's lattice, as a stoichiometric and nonpolar one whose ending the learned potential PET-MAD chose. Both its sides were relaxed in r²SCAN+rVV10 before its lowest atoms were held. Its ions start in high spin, all parallel. The searches for lower electronic states keep that order, and no Hubbard U is used. For this record DFT relaxed all but the 18 held atoms of the slab's 72 (Mn₂₄Cl₄₈), in a periodic cell of 13.15 by 13.15 Å at 66° (1.58 nm²) that is 27.5 Å high.", "dft": "Plane-wave PAW DFT in our DFT code, with a cutoff of 570 eV (around which the plane waves fade out), the Γ point alone, Gaussian smearing of 0.02 eV and a dipole correction. Each gas is one molecule in a box, at the same cutoff. Structures were converged on r²SCAN+rVV10's own forces, to 0.03 eV/Å unless a doubt says otherwise, by our optimiser, in which a learned potential only chooses the next point. Each energy is then a single point with a search for lower electronic states, magnetic ones included. The values in HSE06-D3(BJ), rev-vdW-DF2, RPBE and ωB97M-V are such single points on r²SCAN+rVV10's structures, and not those methods' own minima or saddles. RPBE has no dispersion term, so can put a state that dispersion binds, as it does a large adsorbed molecule, far too high.", "search": "Each changed surface was searched with the potential PET-MAD-S 1.6, learned from r²SCAN without spin, with D3(BJ) added, in 144 to 480 relaxations from random starts, short hot dynamics, ligands placed anew and hops of anions. That potential was shown Mg in place of Mn. The lowest forms were then annealed and ranked again by a second learned potential, for further starts. Only forms in which every ligand is whole and bonded to the reacting atom, and no other metal atom has moved by over 1.6 Å, were counted. Those counts include a deeper search, from new starts and with more moves of anions, for the surface without its Mn atom and 2 Cl. The vacancy was also searched without the limit on moves, which gained 0.1 eV at most. Molecules' shapes and spins were searched with the learned potential OrbMol-v2. DFT relaxed the lowest one or few of each, and its own lowest is given. A lower form may exist.", "crystal": "The bulk crystal is MnCl₂ in the space group R-3m, relaxed in r²SCAN+rVV10, with a 7×7×7 mesh of k-points. It starts as a ferromagnet, and its largest moment in μB ends at 4.6 in HSE06-D3(BJ), 4.6 in RPBE, 4.5 in rev-vdW-DF2, 4.6 in r²SCAN+rVV10 and 4.6 in ωB97M-V."}, "known_errors": ["This sort missed our check against the temperatures at which chlorosilanes and TiCl₄ begin to etch fluoride powders, which tests only an order. Over 17 cases, the energy of an atom's whole removal from one flat face in r²SCAN+rVV10 put 28 of 38 like pairs (74%) in the measured order, where the mark was 75% and chance gives 50%. Those cases rest on seven slabs, and no other ligand or sort of surface was tested.", "A search with twice the effort and another seed led DFT to a form of one of the changed surfaces over 0.1 eV lower in 11 of 46 repeated cases (by up to 1.33 eV). Those repeats were made without any deeper search. On halides, slabs with 1.5 to 2.1 times the atoms changed 12 cases' energies by 0.076 eV on average (2.1% of their mean size), and by at most 0.22. VASP, on the same structures and where it found the same total moments, changed 26 cases' energies by 0.035 eV on average (1.3% of their mean size), and by at most 0.18. A finer k-mesh changed 24 cases' energies by 0.007 eV on average (0.2% of their mean size), and by at most 0.08.", "With two or more ligands on the atom, one search alone can miss a far lower form. ", "Molecules and crystals passed our check of the changes between like cases, against measured or tabulated enthalpies, which include the vibrations that these energies lack. r²SCAN+rVV10's mean errors, with their shares of the enthalpies' mean size, were 0.17 eV (5%) for 19 sublimations of halides, 0.10 eV (9%) for 13 gaseous dimers and adducts, 0.31 eV (33%) for 9 gas reactions that each exchange two to four F for Cl (half of it from InF₃ alone) and 0.33 eV (35%) for 4 reactions that form gaseous acetylacetonates. In the first two groups its values mostly lie above the enthalpies. On r²SCAN+rVV10's structures the four shares were 4, 8, 50 and 52% in HSE06-D3(BJ); 11, 10, 39 and 46% in rev-vdW-DF2; 43, 42, 41 and 53% in RPBE; 4, 5, 35 and 24% in ωB97M-V.", "Energies are electronic ones, extrapolated to no smearing, with no zero-point, thermal or entropy terms and no spin–orbit coupling. They hold for this slab and coverage, and the slab's size wasn't varied for this case.", "These are differences between minima. No barrier was calculated, nor any decomposition of the ligands, and each gas is the one written molecule, though some would condense or form larger ones."], "values": [{"quantity": "energy to take up the last ligand from its acid", "definition": "[the starting surface] + CH₄ → [the surface with 1 CH₃ on its Mn atom and 1 Cl fewer] + HCl", "eV": {"r²SCAN+rVV10": 2.71, "HSE06-D3(BJ)": 2.68, "rev-vdW-DF2": 2.59, "RPBE": 2.57, "ωB97M-V": 2.66}, "agreement": "The 4 methods with dispersion agree on the sign, and span 0.12 eV, or 4% of r²SCAN+rVV10's value. RPBE, without dispersion, has the same sign as r²SCAN+rVV10."}, {"quantity": "energy for the atom to leave with its ligands", "definition": "[the surface with 1 CH₃ on its Mn atom and 1 Cl fewer] → [the surface without its Mn atom and 2 Cl] + MnCl(CH₃)", "eV": {"r²SCAN+rVV10": 2.2, "HSE06-D3(BJ)": 2.36, "rev-vdW-DF2": 1.75, "RPBE": 0.5, "ωB97M-V": 2.48}, "agreement": "The 4 methods with dispersion agree on the sign, and span 0.73 eV, or 33% of r²SCAN+rVV10's value. RPBE, without dispersion, has the same sign as r²SCAN+rVV10."}, {"quantity": "energy for the atom to leave as its plain halide", "definition": "[the starting surface] → [the surface without its Mn atom and 2 Cl] + MnCl₂", "eV": {"r²SCAN+rVV10": 2.81, "HSE06-D3(BJ)": 3.01, "rev-vdW-DF2": 2.31, "RPBE": 1.07, "ωB97M-V": 3.09}, "agreement": "The 4 methods with dispersion agree on the sign, and span 0.78 eV, or 28% of r²SCAN+rVV10's value. RPBE, without dispersion, has the same sign as r²SCAN+rVV10."}, {"quantity": "energy of the whole removal from this site", "definition": "[the starting surface] + CH₄ → [the surface without its Mn atom and 2 Cl] + MnCl(CH₃) + HCl", "eV": {"r²SCAN+rVV10": 4.9, "HSE06-D3(BJ)": 5.05, "rev-vdW-DF2": 4.33, "RPBE": 3.07, "ωB97M-V": 5.14}, "agreement": "The 4 methods with dispersion agree on the sign, and span 0.81 eV, or 17% of r²SCAN+rVV10's value. RPBE, without dispersion, has the same sign as r²SCAN+rVV10."}, {"quantity": "energy of the whole removal from the bulk crystal", "definition": "[one Mn atom's share of the bulk crystal] + CH₄ → MnCl(CH₃) + HCl", "eV": {"r²SCAN+rVV10": 4.39, "HSE06-D3(BJ)": 4.44, "rev-vdW-DF2": 3.92, "RPBE": 2.87, "ωB97M-V": 4.52}, "agreement": "The 4 methods with dispersion agree on the sign, and span 0.60 eV, or 14% of r²SCAN+rVV10's value. RPBE, without dispersion, has the same sign as r²SCAN+rVV10."}], "states": {"about": "All of these are r²SCAN+rVV10's, unless a key names another method. An atom's number is its place in the cell, and a bonded neighbour is any atom within about 1.3 times the sum of the covalent radii. Atoms' moments are Hirshfeld's. A slab's gap and edges are those of the whole thin slab at its k-points, surface states and underside included, so they aren't the material's own. Where a molecule has no bound empty level, its LUMO is a state of its box. The dipole is the whole cell's, and is positive where its positive end is on top. Numbers differ from state to state. Positions are those of the reacting atom, its ligands and their bonded neighbours, or of the atoms around a vacancy, with the vacuum along +z.", "each": [{"state": "the starting surface", "formula": "Mn₂₄Cl₄₈", "bonded_neighbours_Å": {"Mn10": "Cl62 2.41, Cl61 2.41, Cl28 2.46, Cl59 2.59, Cl60 2.59"}, "bonds_that_tie_it_to_the_surface_Å": {"Mn10": [2.41, 2.41, 2.46, 2.59, 2.59]}, "bader_charges_e": {"Mn10": 1.41}, "moments_muB": {"cell": 120.0, "Mn10": 4.63, "sizes on the other Mn": "4.61 to 4.63"}, "gap_eV": {"r²SCAN+rVV10": 2.5, "HSE06-D3(BJ)": 4.2}, "band_edges_from_the_vacuum_eV": {"r²SCAN+rVV10": {"highest_filled": -6.2, "lowest_empty": -3.71}, "HSE06-D3(BJ)": {"highest_filled": -7.09, "lowest_empty": -2.89}}, "dipole_e_Å": 0.0, "positions_Å": "Mn10 12.88 0.41 13.81; Cl28 13.06 0.14 11.37; Cl59 15.41 -0.12 13.95; Cl60 12.34 -2.12 13.95; Cl61 13.61 2.65 14.31; Cl62 10.54 0.65 14.31"}, {"state": "the surface with 1 CH₃ on its Mn atom and 1 Cl fewer", "formula": "Mn₂₄CH₃Cl₄₇", "other_starts_relaxed_by_dft_lie_higher_by_eV": [0.0, 0.0, 0.05], "bonded_neighbours_Å": {"Mn10": "C72 2.24, Cl61 2.44, Cl28 2.46, Cl60 2.56"}, "bonds_that_tie_it_to_the_surface_Å": {"Mn10": [2.44, 2.46, 2.56]}, "ligands'_bonds_to_metal_atoms_Å": ["CH₃: C72–Mn10 2.24, C72–Mn15 2.25"], "rise_from_its_starting_place_Å": -0.02, "bader_charges_e": {"Mn10": 1.38, "C72": -0.63, "sum over the ligands": -0.58}, "moments_muB": {"cell": 120.0, "Mn10": 4.65, "sizes on the other Mn": "4.60 to 4.64"}, "gap_eV": {"r²SCAN+rVV10": 2.07, "HSE06-D3(BJ)": 3.66}, "band_edges_from_the_vacuum_eV": {"r²SCAN+rVV10": {"highest_filled": -5.66, "lowest_empty": -3.59}, "HSE06-D3(BJ)": {"highest_filled": -6.43, "lowest_empty": -2.78}}, "dipole_e_Å": 0.09, "positions_Å": "Mn10 12.62 0.37 13.78; Mn15 9.96 -1.44 13.79; Cl28 13.03 0.11 11.37; Cl60 12.38 -2.18 13.98; Cl61 13.54 2.56 14.32; C72 10.46 0.69 14.28; H73 10.16 0.65 15.34; H74 10.87 1.71 14.17; H75 9.53 0.81 13.71"}, {"state": "CH₄", "formula": "CH₄", "bonded_neighbours_Å": {"H1": "C2 1.09"}, "bader_charges_e": {"H1": -0.01, "C2": 0.02}}, {"state": "HCl", "formula": "HCl", "bonded_neighbours_Å": {"H1": "Cl2 1.28"}, "bader_charges_e": {"H1": 0.29, "Cl2": -0.29}}, {"state": "the surface without its Mn atom and 2 Cl", "formula": "Mn₂₃Cl₄₆", "bonded_neighbours_Å": {"Cl27": "Mn22 2.41, Mn23 2.41", "Cl58": "Mn21 2.30, Mn22 2.53", "Cl59": "Mn14 2.30, Mn23 2.53", "Mn22": "Cl27 2.41, Cl58 2.53, Cl52 2.53, Cl57 2.61, Cl48 2.61, Cl46 2.66", "Mn23": "Cl27 2.41, Cl59 2.53, Cl52 2.53, Cl44 2.61, Cl55 2.61, Cl50 2.66", "Mn21": "Cl58 2.30, Cl63 2.35, Cl57 2.43, Cl56 2.44", "Mn14": "Cl59 2.30, Cl60 2.35, Cl44 2.43, Cl45 2.44"}, "moments_muB": {"cell": 115.0, "sizes on the other Mn": "4.60 to 4.63"}, "gap_eV": {"r²SCAN+rVV10": 2.47, "HSE06-D3(BJ)": 4.17}, "dipole_e_Å": 0.17, "positions_Å": "Mn14 9.83 -2.12 13.86; Mn21 16.43 2.19 13.86; Mn22 15.44 -0.28 11.58; Mn23 12.49 -2.21 11.58; Cl27 13.07 0.13 11.41; Cl58 15.49 0.10 14.08; Cl59 12.12 -2.10 14.08"}, {"state": "MnCl(CH₃)", "formula": "MnCH₃Cl", "bonded_neighbours_Å": {"Mn1": "C3 2.02, Cl2 2.20"}, "bader_charges_e": {"Mn1": 1.21, "Cl2": -0.7, "C3": -0.48}, "moments_muB": {"molecule": 5.0, "Mn1": 4.84, "Cl2": 0.12}, "homo_lumo_gap_eV": {"r²SCAN+rVV10": 3.7, "HSE06-D3(BJ)": 4.47}, "positions_Å": "Mn1 8.41 8.80 8.48; Cl2 9.12 10.65 9.44; C3 7.77 7.10 7.60; H4 8.52 6.31 7.65; H5 6.86 6.72 8.09; H6 7.53 7.26 6.55"}, {"state": "MnCl₂", "formula": "MnCl₂", "bonded_neighbours_Å": {"Mn1": "Cl2 2.16, Cl3 2.16"}, "bader_charges_e": {"Mn1": 1.31, "Cl3": -0.66}, "moments_muB": {"molecule": 5.0, "Mn1": 4.75, "Cl2": 0.13, "Cl3": 0.13}}]}, "run_times": ["r²SCAN+rVV10 relaxation in our DFT code, with the learned potential PET-MAD choosing the steps, 7 runs (69 to 75 atoms): 179 to 742 s each on 16 vCPUs (AMD EPYC, Intel Xeon).", "r²SCAN+rVV10 single point in our DFT code, with a search for lower electronic states, 7 runs (69 to 75 atoms): 123 to 1,543 s each on 16 vCPUs (AMD EPYC, Intel Xeon).", "search for low forms with the learned potential PET-MAD and D3(BJ), 5 runs (69 to 75 atoms): 362 to 1,474 s each on 16 vCPUs (AMD EPYC, Intel Xeon).", "search for low forms with the learned potential PET-MAD and D3(BJ) (72 atoms): 858 s on 32 vCPUs (AMD EPYC).", "rev-vdW-DF2 single point in our DFT code, with a search for lower electronic states, 4 runs (69 to 75 atoms): 45 to 90 s each on 16 vCPUs (AMD EPYC, Intel Xeon 6975P-C).", "RPBE single point in our DFT code, with a search for lower electronic states, 4 runs (69 to 75 atoms): 33 to 110 s each on 16 vCPUs (AMD EPYC, Intel Xeon).", "HSE06-D3(BJ) single point in our DFT code, with a search for lower electronic states, 3 runs (69 to 72 atoms): 20 to 24 s each on one H200.", "ωB97M-V single point in our DFT code, with a search for lower electronic states, 2 runs (69 to 72 atoms): 53 to 66 s each on one H200.", "anneals by molecular dynamics, and relaxations with a learned potential, and not DFT, 3 runs (69 to 75 atoms): 101 to 120 s each on one shared H100.", "HSE06-D3(BJ) single point in our DFT code, with a search for lower electronic states (75 atoms): 24 s on one H100.", "ωB97M-V single point in our DFT code, with a search for lower electronic states, 2 runs (69 to 75 atoms): 55 to 72 s each on one H100.", "search for a molecule's low forms with the learned potential OrbMol-v2, 4 runs (2 to 6 atoms): 9 to 46 s each on 8 vCPUs (AMD EPYC).", "r²SCAN+rVV10 relaxation of a molecule in our DFT code, with the learned potential OrbMol-v2 choosing the steps, 4 runs (2 to 6 atoms): 12 to 109 s each on 16 vCPUs (AMD EPYC, Intel Xeon).", "r²SCAN+rVV10 single point of a molecule in our DFT code, with a search for lower electronic states, 4 runs (2 to 6 atoms): 34 to 81 s each on 8 vCPUs (AMD EPYC).", "rev-vdW-DF2 single point of a molecule in our DFT code, with a search for lower electronic states, 4 runs (2 to 6 atoms): 21 to 61 s each on 8 vCPUs (AMD EPYC).", "RPBE single point of a molecule in our DFT code, with a search for lower electronic states, 4 runs (2 to 6 atoms): 9 to 40 s each on 8 vCPUs (AMD EPYC).", "HSE06-D3(BJ) single point of a molecule in our DFT code, with a search for lower electronic states, 2 runs (2 to 5 atoms): 17 to 21 s each on 8 vCPUs (AMD EPYC).", "ωB97M-V single point of a molecule in our DFT code, with a search for lower electronic states, 2 runs (2 to 5 atoms): 60 to 72 s each on 8 vCPUs (AMD EPYC).", "HSE06-D3(BJ) single point of a molecule in our DFT code, with a search for lower electronic states (6 atoms): 20 s on one H100.", "ωB97M-V single point of a molecule in our DFT code, with a search for lower electronic states (6 atoms): 19 s on one H100.", "HSE06-D3(BJ) single point of a molecule in our DFT code, with a search for lower electronic states (3 atoms): 15 s on one H200.", "ωB97M-V single point of a molecule in our DFT code, with a search for lower electronic states (3 atoms): 23 s on one H200.", "r²SCAN+rVV10 single point of the bulk crystal in our DFT code, with a search for lower electronic states (3 atoms): 7 s on 16 vCPUs (AMD EPYC).", "rev-vdW-DF2 single point of the bulk crystal in our DFT code, with a search for lower electronic states (3 atoms): 6 s on 16 vCPUs (AMD EPYC).", "RPBE single point of the bulk crystal in our DFT code, with a search for lower electronic states (3 atoms): 6 s on 16 vCPUs (AMD EPYC).", "HSE06-D3(BJ) single point of the bulk crystal in our DFT code, with a search for lower electronic states (3 atoms): 14 s on one H100.", "ωB97M-V single point of the bulk crystal in our DFT code, with a search for lower electronic states (3 atoms): 23 s on one H200."]}